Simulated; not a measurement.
{"formula": "Ca2CrN2", "space_group": "C2/m", "property": "magnetic ground state among collinear orders", "method": {"name": "r²SCAN", "program": "dft", "known_error": "On metals of V to Ni other than oxides and halides in our tests, it told rightly whether a magnet has a net moment or is an antiferromagnet in 82 of 96, made strong magnets' net moments 14% too large on average, and gave moments to 13 of 22 that have no magnetic order. Its competing phases and elements may have used any of our builds. Put on one zero, their energies agreed within 0.13 meV per atom in nine of ten, but about one magnetic run in fifty ended in another state."}, "notes": ["The moments are spins alone, and a site's is that within a sphere whose radius is about 0.4 of its atom's shortest bond.", "A label such as N1 counts that element's sites, in the structure's order.", "Plain r²SCAN's moments in the antiferromagnetic metals that we tested were about right where the measured ones are large, but 1 to 2 μB too high where those are about 2 μB or less. Plain r²SCAN also gives moments, small or large, to many metals that have no magnetic order.", "r²SCAN puts the magnetic metals Cr, Fe and Co too low in energy beside many of their compounds, so this crystal's energy above the hull may be too high."], "caution": "Some of these results are doubtful; see the notes after them.", "structure": {"cell": {"a": 10.91, "b": 5.001, "c": 6.526, "beta": 119.14}, "sites": [["Ca", "4i", 0.0317, 0, 0.2732], ["Ca", "4i", 0.3226, 0, 0.8818], ["Cr", "4i", 0.3671, 0, 0.3704], ["N", "4i", 0.1951, 0, 0.1331], ["N", "4i", 0.4894, 0, 0.7057]], "relaxed_in": "r²SCAN", "starting_structure": "a calculated one from the Alexandria database"}, "values": {"magnetic_order": "antiferromagnetic", "kind_of_order_is_decided_in_this_method": true, "net_moment_μB_per_formula_unit": 0.0, "site_moments_μB": {"Cr": [0.85, -0.85], "N1": [0.08, -0.08]}, "list_of_orders": [{"order": "the ground state's order (spins opposed in all of the Cr–Cr pairs at 2.55 Å, all at 4.41 Å, all at 4.96 Å and none at 6.54 Å)", "energy_meV_per_magnetic_atom": -90}, {"order": "spins opposed in all of the Cr–Cr pairs at 2.55 Å, all at 4.41 Å, none at 4.96 Å and all at 6.54 Å", "energy_meV_per_magnetic_atom": -85}, {"order": "spins opposed in all of the Cr–Cr pairs at 2.55 Å, none at 4.41 Å, all at 4.96 Å and all at 6.54 Å", "energy_meV_per_magnetic_atom": -84}, {"order": "spins opposed in all of the Cr–Cr pairs at 2.55 Å, half at 4.41 Å, half at 4.96 Å and all at 6.54 Å", "energy_meV_per_magnetic_atom": -83}, {"order": "parallel spins (1.0 μB on Cr)", "energy_meV_per_magnetic_atom": 0}]}, "ground_state": {"method": "r²SCAN", "program": "dft", "energy_above_hull_meV_per_atom": 117}, "notes_on_the_results": {"notes": ["By their coarse meshes of k-points, the list's energies can be several meV off.", "Spins are opposed in all of the Cr–Cr pairs at 2.55 Å. The spins form alternating (100) layers, 2.2 to 2.5 Å apart.", "This is the lowest state found from 18 collinear starts. The list's distances and energies, per Cr, are from rougher runs with fewer k-points, on the structure relaxed from parallel spins. With the two compared states relaxed and with the full k-points, this state lies 75 meV per Cr below parallel spins. The list leaves out further states, from −81 up.", "The ground state's bands, in r²SCAN, touch or overlap only slightly, and that functional can close a real gap."]}}